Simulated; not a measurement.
{"formula": "MgZnS2", "space_group": "Pmc2_1", "property": "point defect", "of": {"defect": "Zn on S's site", "site": ["S", "2a", 0, 0.1737, 0.3853]}, "method": {"name": "DD-RSH-CAM supercell at one k-point, with the atoms held where r²SCAN left them after a search in PBEsol, and corrected for its size", "program": "VASP 6.6.1, with our DFT code for the band gap and the permittivities, and pydefect 0.10.1 for the correction"}, "notes": ["Only the nearest neighbours are listed, so longer bonds may be left out.", "The remaining notes are on the crystal's structure and ground state.", "The gap in r²SCAN is typically 20 to 30% too narrow, by our tests."], "caution": "Some of these results are doubtful; see the notes after them.", "values": {"host_band_gap_eV": 4.8, "stable_charges": [2, 1, 0, -1, -2], "further_charges_may_be_stable": true, "transition_levels": [{"charges": "+2/+1", "above_valence_band_eV": 2.83, "below_conduction_band_eV": 1.97}, {"charges": "+1/0", "above_valence_band_eV": 3.31, "below_conduction_band_eV": 1.49}, {"charges": "0/-1", "above_valence_band_eV": 4.07, "below_conduction_band_eV": 0.73}, {"charges": "-1/-2", "above_valence_band_eV": 4.63, "below_conduction_band_eV": 0.16}]}, "structure": {"cell": {"a": 3.906, "b": 6.795, "c": 6.368}, "sites": [["Mg", "2a", 0, 0.1708, 0], ["Zn", "2b", 0.5, 0.336, 0.5], ["S", "2a", 0, 0.1737, 0.3853], ["S", "2b", 0.5, 0.3434, 0.8679]], "relaxed_in": "r²SCAN", "starting_structure": "a calculated one from the Alexandria database"}, "ground_state": {"method": "r²SCAN", "program": "our DFT code", "energy_above_hull_meV_per_atom": 26, "magnetic_order": "none"}, "notes_on_the_results": {"notes": ["Charges from +2 to −4 were calculated, in a supercell of 48 atoms whose images lie 10.1 Å apart. There, at one mean-value k-point, away from Γ, VASP relaxed 22 defect structures with PBEsol, and then, with r²SCAN, the best at each charge that the defect held. A relaxation stops, often at its first step in the second functional, once it is predicted to gain under 4 meV more in the first or 8 meV in the second, and that gain is counted. One that runs out of steps may have up to 50 meV left. The size correction (after Kumagai and Oba) uses a static permittivity of 7.1 to 7.6 by axis. Of two sites it is on the one that is lowest at a charge of −4, by 1.03 eV in PBEsol. Its other charges were started only there, and on another site its levels may differ.", "VASP then ran DD-RSH-CAM on seven of the defect's structures and on the perfect cell, with the atoms held. Those are the states that were stable in r²SCAN or might become so, and the hybrid hasn't tested any other charge. The valence-band top is the perfect cell's highest level, moved by r²SCAN's step from its k-point to the true top, and the gap of 4.8 eV is DD-RSH-CAM's by our DFT code. DD-RSH-CAM's share of exact exchange falls from 100% at short range to 22% at long range, which is the inverse of the crystal's electronic permittivity, and is half way between at 0.4 Å.", "As the Fermi level rises through the gap, the defect's charge seems to go from +2 to +1, then 0, then −1, then −2. (+2/+1) lies 2.83 eV above the valence-band top and 1.97 eV below the conduction-band bottom. (+1/0) lies 3.31 eV above the valence-band top and 1.49 eV below the conduction-band bottom. (0/−1) lies 4.07 eV above the valence-band top and 0.73 eV below the conduction-band bottom. (−1/−2) lies 4.63 eV above the valence-band top and 0.16 eV below the conduction-band bottom.", "Counting from the valence-band top, the study from r²SCAN's energies, in HSE06's gap of 3.9 eV, has (+2/+1) at 2.01 eV; (+1/0) at 2.56 eV; (0/−1) at 3.36 eV. That puts (+2/+1) 1.88 eV, (+1/0) 1.32 eV and (0/−1) 0.53 eV below HSE06's conduction-band bottom.", "At a charge of −2, it has 2 Zn at 2.39 Å and 2 Mg at 2.47 to 2.59 Å, where S had 2 Zn at 2.36 Å and 2 Mg at 2.45 Å, and lies 0.6 Å off the site, and 2 Zn atoms have moved 0.7 to 0.9 Å off their sites. At a charge of −1, with one unpaired electron and 55% of the atoms' spin on one Zn and one Mg, it has 2 Zn at 2.34 Å and 2 Mg at 2.60 Å, where S had 2 Zn at 2.36 Å and 2 Mg at 2.45 Å, and lies 0.4 Å off the site. At a charge of 0, it has 2 Zn at 2.35 Å and 2 Mg at 2.73 to 2.81 Å, where S had 2 Zn at 2.36 Å and 2 Mg at 2.45 Å, and lies 0.4 Å off the site. At a charge of +1, with one unpaired electron and 70% of the atoms' spin on three Zn, it has 2 Zn at 2.47 Å and 1 Mg at 2.89 Å, where S had 2 Zn at 2.36 Å and 2 Mg at 2.45 Å (of which 1 Mg is now 3.54 Å away), and lies 0.3 Å off the site, and one Mg atom has moved 1.1 Å away from the defect's site. At a charge of +2, it has 2 Zn at 2.74 Å, 2 Mg at 3.26 to 3.36 Å and 1 S at 3.33 Å, where S had 2 Zn at 2.36 Å and 2 Mg at 2.45 Å, and lies 0.6 Å off the site, and one Mg atom has moved 1.1 Å away from the defect's site.", "That near the conduction-band bottom, and at so high a charge, (−1/−2) may not lie in the gap at all, given the error of the correction for the cell's size.", "The study in r²SCAN has these doubts, which the hybrid hasn't tested. A separate search, for the crystal's doping limits, found this defect lower, with a formation energy at the valence-band top of −2.22 eV at a charge of +4 and −1.22 eV at +3, though perhaps on another site. So a stable charge or a level may be missing or wrong here."], "on_the_method": {"known_error": "This sort of defect wasn't checked systematically, but donors' levels deeper than 0.1 eV were 0.4 eV from measured ones on average, and anion vacancies' 0.2 eV."}}, "run_times": {"this_property": ["Our DFT code, r²SCAN DFPT permittivity and Born charges with their ground state (8 atoms, 54 k-points, further k-points of its own for the field's response): 43 s on 4 vCPUs (AMD EPYC).", "Our DFT code, RPA@r²SCAN dielectric matrix at one q-point with its ground state (8 atoms, 4 k-points, 705 empty bands, 150 eV screening cutoff): 14 s on 16 vCPUs (AMD EPYC).", "Our DFT code, DD-RSH-CAM single point (8 atoms, 45 k-points): 22 s on 16 vCPUs (AMD EPYC).", "Our DFT code, DD-RSH-CAM's screened stand-in single point with band energies (8 atoms, 45 k-points, bands at 1 k-point): 36 s on 16 vCPUs (AMD EPYC).", "Our DFT code, r²SCAN single point (8 atoms, 54 k-points): 7 s on 4 vCPUs (AMD EPYC).", "Our DFT code, HSE06 single point with band energies (8 atoms, 45 k-points, bands at 1 k-point): 25 s on 16 vCPUs (AMD EPYC).", "Our DFT code, r²SCAN single point with band energies (8 atoms, 128 k-points, bands at 4 k-points): 10 s on 4 vCPUs (AMD EPYC).", "Our DFT code, r²SCAN DFPT Γ-point phonons, permittivity and Born charges with their ground state (8 atoms, 54 k-points, further k-points of its own for the field's response): 44 s on 16 vCPUs (Intel Xeon).", "pydefect, finite-size charge corrections, 31 runs: 2 to 4 s each on 4 vCPUs (AMD EPYC), summing to 99 s.", "Its runs, timed or not, include those on the perfect crystal, and the semilocal search for the defect's structures."]}}